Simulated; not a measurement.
{"formula": "Mg3Pd4Bi", "space_group": "R-3m", "property": "Bader charges", "method": {"name": "r²SCAN, with Bader's analysis of the density", "program": "our DFT code", "known_error": "In our tests on over 100 crystals, our DFT code's and VASP's mean charges of an element differed by 0.01 e in the median, and by about 0.3 e at most, in perchlorates, where our DFT code's match a calculation with all the electrons."}, "notes": ["Sites are numbered by element in the order of the structure's list, and are given only where an element's atoms differ by 0.05 e or more.", "A Bader charge is not an oxidation state: in a salt it's usually smaller, and in an alloy it also counts how the atoms share the space.", "Our own script averages the atoms' charges, and gives any maximum of the density on a bond between two like atoms of a non-metal or metalloid to those atoms.", "Electrons between the atoms, as in an electride, count as an atom's unless the density has a maximum there.", "The values leave out spin–orbit coupling."], "structure": {"cell": {"a": 4.556, "c": 22.742}, "sites": [["Mg", "3a", 0, 0, 0], ["Mg", "6c", 0, 0, 0.2538], ["Pd", "6c", 0, 0, 0.1183], ["Pd", "6c", 0, 0, 0.372], ["Bi", "3b", 0, 0, 0.5]], "relaxed_in": "r²SCAN", "starting_structure": "a calculated one from the Alexandria database"}, "values": {"mean_charges_e": {"Mg": 1.59, "Pd": -1.21, "Bi": 0.07}, "charges_of_unlike_sites_e": {"Pd1": -1.07, "Pd2": -1.35}, "mean_basin_volumes_Å3": {"Mg": 5.7, "Pd": 24.0, "Bi": 23.0}}, "ground_state": {"method": "r²SCAN", "program": "our DFT code", "energy_above_hull_meV_per_atom": 29, "magnetic_order": "none"}, "run_times": {"this_property": ["Our DFT code, r²SCAN single point with Bader charges (8 atoms, 864 k-points): 23 s on 4 vCPUs (AMD EPYC)."]}}